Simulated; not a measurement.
{"formula": "Ag4Zn5Al2", "space_group": "P2/m", "property": "electric field gradients and quadrupole couplings", "method": {"name": "r²SCAN", "program": "dft", "known_error": "In our tests on 74 crystals, 83 quadrupole couplings of various elements lay typically 10% from the measured ones, and within 25% four times in five, though small ones can be far off."}, "notes": ["The gradients are for atoms at rest. Vzz is the tensor's principal value of largest size. A coupling is the size of eQVzz/h, for the isotope's tabulated quadrupole moment Q (Stone, IAEA, INDC(NDS)-0833, 2021). A site's number counts its element's sites in the structure's order."], "caution": "Some of these results are doubtful; see the notes after them.", "structure": {"cell": {"a": 7.518, "b": 2.756, "c": 8.678, "beta": 90.32}, "sites": [["Ag", "2m", 0.2614, 0, 0.8671], ["Ag", "2m", 0.2613, 0, 0.3831], ["Zn", "1b", 0, 0.5, 0], ["Zn", "2n", 0.0461, 0.5, 0.653], ["Zn", "2n", 0.3736, 0.5, 0.1182], ["Al", "2n", 0.4104, 0.5, 0.6339]], "relaxed_in": "r²SCAN", "starting_structure": "a calculated one from the Alexandria database"}, "values": {"sites": {"Ag1": {"Vzz_1e21_V_per_m2": -2.65, "asymmetry": 0.78}, "Ag2": {"Vzz_1e21_V_per_m2": -3.53, "asymmetry": 0.78}, "Zn1": {"Vzz_1e21_V_per_m2": 7.69, "asymmetry": 0.31, "isotope": "67Zn", "quadrupole_coupling_size_MHz": 22.7, "highest_NQR_line_MHz": 6.68}, "Zn2": {"Vzz_1e21_V_per_m2": 3.24, "asymmetry": 0.9, "isotope": "67Zn", "quadrupole_coupling_size_MHz": 9.56, "highest_NQR_line_MHz": 2.57}, "Zn3": {"Vzz_1e21_V_per_m2": -2.82, "asymmetry": 0.89, "isotope": "67Zn", "quadrupole_coupling_size_MHz": 8.33, "highest_NQR_line_MHz": 2.24}, "Al": {"Vzz_1e21_V_per_m2": -0.73, "asymmetry": 0.32, "Vzz_axis": "towards a neighbouring Al", "isotope": "27Al", "quadrupole_coupling_size_MHz": 2.6, "highest_NQR_line_MHz": 0.766}}}, "ground_state": {"method": "r²SCAN", "program": "dft", "energy_above_hull_meV_per_atom": 94, "magnetic_order": "none"}, "notes_on_the_results": {"notes": ["At Al, a coarser mesh of k-points changes the gradient by 10%.", "By Löwdin's projections, Al's p orbital along the axis of Vzz holds 0.96 electrons, and the two across it 0.95 each on average. These counts move charge from anions to cations, so they compare only between sites with like neighbours, and to about 0.03 electron. In our tests an imbalance of under 0.2 electron followed the gradient poorly.", "At Ag1, Ag2, Zn1, Zn2 and Zn3, a coarser mesh of k-points may change the gradient by up to a quarter, or by 0.04 × 10²¹ V/m² where it is small.", "Where the asymmetry is near 1, Vzz's sign and axis say little."]}, "run_times": {"this_property": ["r²SCAN single point with electric field gradients, 2 runs (11 atoms): 20 s (480 k-points) and 24 s (1,020 k-points) on 16 vCPUs (Intel Xeon).", "r²SCAN single point (11 atoms, 480 k-points): 18 s on 16 vCPUs (Intel Xeon).", "Together these used 17 vCPU-minutes."]}}